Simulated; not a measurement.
{"material": "ScSn₂ on AlAs(001)", "family": "metallic compounds on III–V and II–VI semiconductors", "design": {"semiconductor": "AlAs", "face": "(001)", "contact": "ScSn2"}, "name": "ScSn₂ on AlAs(001)", "semiconductor": "AlAs", "semiconductor_face": "(001)", "contact": "ScSn2", "contact_structure": "relaxed from COD 2003934", "contact_space_group": "I4_1/amd", "spin": "none, so any magnetic order is left out", "terminating_element": null, "segregated_element": null, "method": "Periodic cells of alternating semiconductor and contact, each with two interfaces and its own orientation of the contact, which takes the strain. The learned potential PET-MAD chose each cell's endings and arrangement. Our DFT code then relaxed all but the semiconductor's middle in r²SCAN (PAW, 480 eV). A barrier joins r²SCAN's Fermi level to the bulk's HSE06 band edges through the electrostatic potential in that middle, with spin–orbit coupling in the valence edge. It and the interface energy are means of the cell's two interfaces. The interface energy is against the bulk semiconductor and the strained contact, whose strain energy is the learned potential's, at the chemical potentials given, and against the pure element for any added atoms. A relaxation has settled once its forces are under 0.12 eV/Å and the next step promises under 0.03 eV, or once they are under 0.35 eV/Å and two steps have gained under 0.03 eV.", "check_against_measurements": {"summary": "This method failed its comparison with measurements on such contacts. Against 47 published barriers of cleanly laid contacts on III–V crystals, nearly all pure metals and two on an antimony-covered face, it was 0.30 eV off (root mean square), and 0.19 eV too low on average. The difference between two contacts on one crystal was 0.22 eV off, which is worse than the 0.17 eV of predicting none, though the difference between two semiconductors under one metal did beat that. These compounds, the ordered alloys and interface energies are unchecked. So these values are this method's, and aren't known to be a real contact's.", "properties": {}}, "notes": ["arsenic's chemical potential is against its layers as r²SCAN relaxed them, which lie much further apart than in grey arsenic", "every interface is clean and at 0 K; the search lets the outer 3 to 4 Å of each crystal mix, which for a reactive metal can take up most or all of the contact, as that may be only 11 Å thick", "the search is short and can miss the lowest arrangement, and the barriers have no image lowering or band bending", "the k-mesh is shifted to leave out the zone's centre, so states at a band's very edge aren't sampled; a negative barrier means that the Fermi level lies in the band, and its size is rough", "VASP supplied the band edges' small steps from the k-mesh to the true extrema, and the spin–orbit shift"], "caution": "Some of these results are doubtful; see the notes after them.", "electron_barrier_eV": 0.44, "hole_barrier_eV": 1.55, "hse06_band_gap_eV": 1.99, "interface_energy_J_per_m2": 0.16, "values_are": "means over the cells", "cells_without_a_result": 0, "barrier_standard_error_eV": 0.08, "barrier_standard_error_is": "from the 0.14 eV by which such a contact's cells usually scatter", "chemical_potentials_against_the_elements_eV": {"Al": -0.63, "As": -0.63, "Sc": -0.85, "Sn": -0.43}, "cells": [{"contact_face": "(001)", "contact_strains_percent": [-5.3, -5.3], "area_angstrom2": 64.4, "formula": "Al32As36Sc24Sn40", "electron_barrier_eV": 0.5, "hole_barrier_eV": 1.49, "interface_energy_J_per_m2": 0.05, "k_mesh": [4, 4, 1], "largest_force_eV_per_angstrom": 0.064, "relaxation_settled": true, "thickest_mixed_layer_angstrom": 0.0, "contact_atoms": 64, "contact_atoms_over_3.6_angstrom_from_the_semiconductors": 56, "structure_from_the_learned_potential": {"lattice_angstrom": [[8.028, 0.0, 0.0], [0.0, 8.028, 0.0], [4.02, -0.028, 46.289]], "species": ["Sn", "Sn", "Sn", "Sn", "Sn", "Sn", "Sn", "Sn", "Sc", "Sc", "Sc", "Sc", "As", "As", "As", "As", "Al", "Al", "Al", "Al", "As", "As", "As", "As", "Al", "Al", "Al", "Al", "As", "As", "As", "As", "Al", "Al", "Al", "Al", "As", "As", "As", "As", "Al", "Al", "Al", "Al", "As", "As", "As", "As", "Al", "Al", "Al", "Al", "As", "As", "As", "As", "Al", "Al", "Al", "Al", "As", "As", "As", "As", "Al", "Al", "Al", "Al", "As", "As", "As", "As", "Al", "Al", "Al", "Al", "As", "As", "As", "As", "Sc", "Sc", "Sc", "Sc", "Sn", "Sn", "Sn", "Sn", "Sn", "Sn", "Sn", "Sn", "Sc", "Sc", "Sc", "Sc", "Sn", "Sn", "Sn", "Sn", "Sn", "Sn", "Sn", "Sn", "Sc", "Sc", "Sc", "Sc", "Sn", "Sn", "Sn", "Sn", "Sn", "Sn", "Sn", "Sn", "Sc", "Sc", "Sc", "Sc", "Sn", "Sn", "Sn", "Sn", "Sn", "Sn", "Sn", "Sn", "Sc", "Sc", "Sc", "Sc"], "cartesian_positions_angstrom": [[4.008, 4.026, -14.911], [8.022, 4.026, -14.911], [4.009, 8.04, -14.91], [8.022, 8.04, -14.911], [6.014, 6.033, -14.798], [2.0, 2.019, -14.798], [6.014, 2.019, -14.798], [2.001, 6.033, -14.798], [6.014, 8.036, -12.465], [6.015, 4.022, -12.466], [2.001, 8.036, -12.466], [2.002, 4.022, -12.466], [8.027, 2.013, -11.516], [8.027, 6.027, -11.516], [4.013, 6.027, -11.515], [4.013, 2.013, -11.515], [6.022, 6.019, -9.943], [2.008, 6.02, -9.943], [6.022, 2.005, -9.943], [2.008, 2.006, -9.943], [6.021, 4.013, -8.533], [2.009, 8.027, -8.533], [2.009, 4.013, -8.533], [6.021, 8.027, -8.533], [8.029, -0.001, -7.1], [8.029, 4.013, -7.1], [4.016, -0.001, -7.099], [4.015, 4.013, -7.099], [4.013, 6.02, -5.692], [4.014, 2.006, -5.693], [8.027, 6.02, -5.693], [8.027, 2.006, -5.693], [6.021, 2.007, -4.257], [6.021, 6.021, -4.257], [2.007, 2.007, -4.257], [2.007, 6.021, -4.257], [6.021, 4.014, -2.838], [6.021, 0.0, -2.838], [2.007, 4.014, -2.838], [2.007, 0.0, -2.838], [0.0, 0.0, -1.419], [0.0, 4.014, -1.419], [4.014, 0.0, -1.419], [4.014, 4.014, -1.419], [0.0, 2.007, 0.0], [0.0, 6.021, 0.0], [4.014, 2.007, 0.0], [4.014, 6.021, 0.0], [2.007, 6.021, 1.419], [2.007, 2.007, 1.419], [6.021, 6.021, 1.419], [6.021, 2.007, 1.419], [2.007, 0.0, 2.838], [2.007, 4.014, 2.838], [6.021, 0.0, 2.838], [6.021, 4.014, 2.838], [4.014, 4.014, 4.257], [4.014, 0.0, 4.257], [8.028, 4.014, 4.257], [8.028, 0.0, 4.257], [4.012, 6.02, 5.694], [4.013, 2.006, 5.694], [8.027, 6.02, 5.694], [8.026, 2.006, 5.693], [6.02, 2.009, 7.1], [2.006, 6.023, 7.1], [6.019, 6.022, 7.1], [2.005, 2.009, 7.099], [6.022, 4.014, 8.535], [2.008, 8.029, 8.535], [6.022, 8.029, 8.534], [2.008, 4.014, 8.534], [0.001, 8.033, 9.943], [4.015, 4.019, 9.943], [8.03, 4.019, 9.943], [4.016, 8.033, 9.943], [4.014, 2.01, 11.518], [8.028, 2.01, 11.519], [8.028, 6.024, 11.518], [4.014, 6.024, 11.519], [2.007, 4.002, 12.474], [6.02, 4.005, 12.474], [2.006, 8.016, 12.474], [6.02, 8.018, 12.474], [4.014, 8.021, 14.809], [8.028, 4.007, 14.809], [4.014, 4.007, 14.809], [8.027, 8.02, 14.81], [6.021, 6.014, 14.921], [2.007, 6.014, 14.921], [6.022, 2.0, 14.921], [2.007, 2.0, 14.921], [8.028, 1.995, 17.304], [8.028, 6.008, 17.304], [4.014, 1.995, 17.304], [4.014, 6.008, 17.304], [6.02, 4.001, 17.975], [6.02, 8.015, 17.975], [2.006, 4.001, 17.975], [2.006, 8.015, 17.975], [6.018, 1.994, 20.06], [6.018, 6.007, 20.06], [2.004, 1.994, 20.06], [2.004, 6.007, 20.06], [8.026, 4.0, 20.728], [8.026, 8.014, 20.728], [4.012, 4.0, 20.728], [4.012, 8.014, 20.728], [4.013, 6.007, 23.15], [4.013, 1.994, 23.15], [8.027, 6.007, 23.15], [8.027, 1.994, 23.15], [6.019, 4.0, 23.153], [6.019, 8.014, 23.153], [2.005, 4.0, 23.153], [2.005, 8.014, 23.153], [6.018, 6.003, 25.574], [6.018, 1.989, 25.574], [2.004, 6.003, 25.574], [2.005, 1.989, 25.574], [4.01, 3.996, 26.257], [4.009, 8.01, 26.257], [8.023, 3.996, 26.257], [8.023, 8.01, 26.257], [6.018, 3.996, 28.342], [6.017, 8.009, 28.342], [2.004, 3.995, 28.342], [2.004, 8.009, 28.342], [4.012, 6.002, 28.997], [4.012, 1.989, 28.996], [8.026, 6.003, 28.996], [8.026, 1.989, 28.997]]}, "structure_relaxed_in_r2scan": {"lattice_angstrom": [[8.028, 0.0, 0.0], [0.0, 8.028, 0.0], [4.016, -0.018, 46.883]], "species": ["Sn", "Sn", "Sn", "Sn", "Sn", "Sn", "Sn", "Sn", "Sc", "Sc", "Sc", "Sc", "As", "As", "As", "As", "Al", "Al", "Al", "Al", "As", "As", "As", "As", "Al", "Al", "Al", "Al", "As", "As", "As", "As", "Al", "Al", "Al", "Al", "As", "As", "As", "As", "Al", "Al", "Al", "Al", "As", "As", "As", "As", "Al", "Al", "Al", "Al", "As", "As", "As", "As", "Al", "Al", "Al", "Al", "As", "As", "As", "As", "Al", "Al", "Al", "Al", "As", "As", "As", "As", "Al", "Al", "Al", "Al", "As", "As", "As", "As", "Sc", "Sc", "Sc", "Sc", "Sn", "Sn", "Sn", "Sn", "Sn", "Sn", "Sn", "Sn", "Sc", "Sc", "Sc", "Sc", "Sn", "Sn", "Sn", "Sn", "Sn", "Sn", "Sn", "Sn", "Sc", "Sc", "Sc", "Sc", "Sn", "Sn", "Sn", "Sn", "Sn", "Sn", "Sn", "Sn", "Sc", "Sc", "Sc", "Sc", "Sn", "Sn", "Sn", "Sn", "Sn", "Sn", "Sn", "Sn", "Sc", "Sc", "Sc", "Sc"], "cartesian_positions_angstrom": [[4.012, 4.017, -15.263], [8.025, 4.017, -15.263], [4.012, 8.031, -15.263], [8.025, 8.031, -15.263], [6.018, 6.024, -14.754], [2.005, 2.01, -14.754], [6.018, 2.01, -14.754], [2.005, 6.024, -14.754], [6.017, 8.03, -12.542], [6.017, 4.017, -12.542], [2.004, 8.03, -12.542], [2.004, 4.017, -12.542], [8.026, 2.009, -11.5], [8.026, 6.023, -11.5], [4.013, 6.023, -11.499], [4.013, 2.009, -11.499], [6.02, 6.022, -9.934], [2.006, 6.022, -9.934], [6.02, 2.008, -9.934], [2.006, 2.008, -9.934], [6.02, 4.015, -8.516], [2.007, 8.029, -8.516], [2.007, 4.015, -8.516], [6.02, 8.029, -8.516], [8.027, 0.001, -7.101], [8.027, 4.014, -7.101], [4.013, 0.001, -7.1], [4.013, 4.014, -7.1], [4.014, 6.021, -5.678], [4.014, 2.007, -5.678], [8.028, 6.021, -5.678], [8.028, 2.007, -5.679], [6.021, 2.007, -4.257], [6.021, 6.021, -4.257], [2.007, 2.007, -4.257], [2.007, 6.021, -4.257], [6.021, 4.014, -2.838], [6.021, 0.0, -2.838], [2.007, 4.014, -2.838], [2.007, 0.0, -2.838], [0.0, 0.0, -1.419], [0.0, 4.014, -1.419], [4.014, 0.0, -1.419], [4.014, 4.014, -1.419], [0.0, 2.007, 0.0], [0.0, 6.021, 0.0], [4.014, 2.007, 0.0], [4.014, 6.021, 0.0], [2.007, 6.021, 1.419], [2.007, 2.007, 1.419], [6.021, 6.021, 1.419], [6.021, 2.007, 1.419], [2.007, 0.0, 2.838], [2.007, 4.014, 2.838], [6.021, 0.0, 2.838], [6.021, 4.014, 2.838], [4.014, 4.014, 4.257], [4.014, 0.0, 4.257], [8.028, 4.014, 4.257], [8.028, 0.0, 4.257], [4.014, 6.02, 5.661], [4.014, 2.007, 5.661], [8.028, 6.02, 5.661], [8.028, 2.007, 5.66], [6.021, 2.006, 7.068], [2.007, 6.02, 7.068], [6.021, 6.02, 7.068], [2.007, 2.006, 7.068], [6.021, 4.013, 8.465], [2.007, 8.027, 8.465], [6.021, 8.027, 8.465], [2.007, 4.013, 8.465], [0.0, 8.025, 9.863], [4.014, 4.011, 9.863], [8.028, 4.011, 9.863], [4.014, 8.025, 9.863], [4.014, 2.004, 11.41], [8.028, 2.004, 11.41], [8.028, 6.018, 11.41], [4.014, 6.018, 11.41], [2.007, 4.006, 12.418], [6.021, 4.006, 12.418], [2.007, 8.02, 12.418], [6.021, 8.02, 12.418], [4.014, 8.02, 14.624], [8.028, 4.006, 14.624], [4.014, 4.006, 14.624], [8.028, 8.02, 14.624], [6.021, 6.013, 15.086], [2.007, 6.013, 15.086], [6.021, 1.999, 15.086], [2.007, 1.999, 15.086], [8.027, 1.997, 17.385], [8.027, 6.01, 17.385], [4.014, 1.997, 17.385], [4.014, 6.01, 17.385], [6.02, 4.003, 18.084], [6.02, 8.017, 18.084], [2.007, 4.003, 18.084], [2.007, 8.017, 18.084], [6.02, 1.996, 20.124], [6.02, 6.01, 20.124], [2.006, 1.996, 20.124], [2.006, 6.01, 20.124], [8.027, 4.002, 20.853], [8.027, 8.016, 20.853], [4.013, 4.002, 20.853], [4.013, 8.016, 20.853], [4.013, 6.008, 23.276], [4.013, 1.994, 23.276], [8.027, 6.008, 23.276], [8.027, 1.994, 23.276], [6.02, 4.001, 23.36], [6.02, 8.015, 23.36], [2.006, 4.001, 23.36], [2.006, 8.015, 23.36], [6.02, 6.007, 25.787], [6.02, 1.993, 25.787], [2.006, 6.007, 25.787], [2.006, 1.993, 25.787], [4.013, 4.0, 26.519], [4.013, 8.014, 26.519], [8.027, 4.0, 26.519], [8.027, 8.014, 26.519], [6.02, 3.999, 28.569], [6.02, 8.013, 28.569], [2.006, 3.999, 28.569], [2.006, 8.013, 28.569], [4.013, 6.006, 29.3], [4.013, 1.992, 29.3], [8.027, 6.006, 29.3], [8.027, 1.992, 29.3]]}}, {"contact_face": "(001)", "contact_strains_percent": [5.9, 5.9], "area_angstrom2": 80.6, "formula": "Al40As45Sc26Sn40", "electron_barrier_eV": 0.37, "hole_barrier_eV": 1.62, "interface_energy_J_per_m2": 0.17, "k_mesh": [4, 4, 1], "largest_force_eV_per_angstrom": 0.059, "relaxation_settled": true, "thickest_mixed_layer_angstrom": 0.0, "contact_atoms": 66, "contact_atoms_over_3.6_angstrom_from_the_semiconductors": 56, "structure_from_the_learned_potential": {"lattice_angstrom": [[4.014, 8.028, 0.0], [-8.028, 4.014, 0.0], [-0.012, -4.02, 44.527]], "species": ["Sn", "Sn", "Sn", "Sn", "Sn", "Sn", "Sn", "Sn", "Sc", "Sc", "Sc", "Sc", "Sc", "As", "As", "As", "As", "As", "Al", "Al", "Al", "Al", "Al", "As", "As", "As", "As", "As", "Al", "Al", "Al", "Al", "Al", "As", "As", "As", "As", "As", "Al", "Al", "Al", "Al", "Al", "As", "As", "As", "As", "As", "Al", "Al", "Al", "Al", "Al", "As", "As", "As", "As", "As", "Al", "Al", "Al", "Al", "Al", "As", "As", "As", "As", "As", "Al", "Al", "Al", "Al", "Al", "As", "As", "As", "As", "As", "Al", "Al", "Al", "Al", "Al", "As", "As", "As", "As", "As", "Al", "Al", "Al", "Al", "Al", "As", "As", "As", "As", "As", "Sc", "Sc", "Sc", "Sc", "Sc", "Sn", "Sn", "Sn", "Sn", "Sn", "Sn", "Sn", "Sn", "Sc", "Sc", "Sc", "Sc", "Sn", "Sn", "Sn", "Sn", "Sn", "Sn", "Sn", "Sn", "Sc", "Sc", "Sc", "Sc", "Sn", "Sn", "Sn", "Sn", "Sn", "Sn", "Sn", "Sn", "Sc", "Sc", "Sc", "Sc", "Sn", "Sn", "Sn", "Sn", "Sn", "Sn", "Sn", "Sn", "Sc", "Sc", "Sc", "Sc"], "cartesian_positions_angstrom": [[0.22, 3.36, -14.871], [-4.22, 4.686, -14.872], [-7.494, 4.146, -14.902], [-4.543, 7.92, -14.905], [-1.36, 6.255, -14.86], [-2.643, 1.794, -14.857], [1.898, 6.554, -14.838], [-1.892, 9.532, -14.834], [-1.999, 4.026, -12.802], [-5.841, 3.811, -12.442], [1.835, 4.237, -12.445], [-2.263, 7.922, -12.396], [2.261, 8.152, -12.392], [-0.044, 6.073, -11.548], [0.041, 9.994, -11.55], [0.032, 2.064, -11.532], [-4.049, 5.978, -11.534], [-4.016, 10.039, -11.524], [-2.019, 5.958, -9.956], [-6.02, 6.02, -9.954], [-1.995, 2.068, -9.956], [1.983, 6.038, -9.924], [-1.979, 10.012, -9.926], [2.009, 8.062, -8.554], [-2.009, 7.989, -8.552], [-6.025, 4.01, -8.54], [-6.017, 8.027, -8.537], [-2.008, 4.013, -8.496], [0.0, 8.028, -7.109], [4.009, 8.027, -7.101], [-4.008, 8.029, -7.099], [-4.023, 4.014, -7.084], [0.008, 4.014, -7.084], [-0.004, 10.029, -5.695], [-4.016, 6.024, -5.692], [-4.014, 10.035, -5.698], [0.002, 2.003, -5.693], [0.004, 6.027, -5.696], [2.007, 6.021, -4.257], [-2.007, 2.007, -4.257], [-2.007, 6.021, -4.257], [-2.007, 10.034, -4.257], [-6.021, 6.021, -4.257], [2.007, 8.028, -2.838], [-2.007, 4.014, -2.838], [-2.007, 8.028, -2.838], [-6.021, 4.014, -2.838], [2.007, 4.014, -2.838], [-4.014, 8.028, -1.419], [4.014, 8.028, -1.419], [0.0, 4.014, -1.419], [0.0, 8.028, -1.419], [-4.014, 4.014, -1.419], [-4.014, 10.034, 0.0], [0.0, 2.007, 0.0], [0.0, 6.021, 0.0], [-4.014, 2.007, 0.0], [-4.014, 6.021, 0.0], [-2.007, 6.021, 1.419], [-2.007, 10.034, 1.419], [-6.021, 6.021, 1.419], [2.007, 6.021, 1.419], [-2.007, 2.007, 1.419], [-2.007, 8.028, 2.838], [-6.021, 4.014, 2.838], [2.007, 4.014, 2.838], [2.007, 8.028, 2.838], [-2.007, 4.014, 2.838], [0.0, 4.014, 4.257], [0.0, 8.028, 4.257], [-4.014, 4.014, 4.257], [-4.014, 8.028, 4.257], [0.0, 0.0, 4.257], [-0.004, 6.019, 5.692], [-4.019, 2.01, 5.696], [-4.014, 6.021, 5.698], [-4.008, 10.03, 5.696], [0.004, 2.008, 5.692], [2.007, 6.013, 7.083], [-2.006, 2.016, 7.084], [-2.008, 6.026, 7.099], [-6.02, 6.016, 7.098], [-2.007, 10.036, 7.109], [2.011, 8.027, 8.498], [-2.006, 4.018, 8.539], [-6.019, 8.024, 8.538], [-6.056, 4.017, 8.554], [-1.967, 8.026, 8.553], [-3.992, 8.055, 9.92], [-4.031, 3.995, 9.923], [0.002, 4.022, 9.955], [0.066, 8.02, 9.956], [3.956, 8.044, 9.958], [-4.012, 6.028, 11.525], [-0.05, 2.048, 11.536], [0.05, 5.994, 11.538], [-0.046, 10.001, 11.547], [-3.964, 10.078, 11.547], [-1.893, 7.792, 12.39], [-6.131, 4.279, 12.398], [-2.215, 3.843, 12.447], [-5.802, 8.214, 12.452], [2.009, 8.043, 12.805], [-3.482, 8.141, 14.843], [-4.542, 3.906, 14.844], [-3.792, 11.4, 14.866], [-0.222, 8.679, 14.866], [-6.136, 6.566, 14.914], [-1.888, 5.482, 14.916], [1.339, 5.819, 14.878], [-1.335, 2.221, 14.883], [-2.007, 10.037, 17.003], [2.009, 8.034, 17.058], [-4.013, 6.023, 17.172], [0.001, 4.019, 17.052], [-0.993, 7.068, 17.577], [-5.052, 9.034, 17.515], [-2.98, 3.013, 17.52], [-7.033, 4.977, 17.578], [0.036, 9.09, 19.529], [-4.054, 10.985, 19.524], [-2.015, 4.978, 19.536], [-6.015, 7.07, 19.537], [-2.992, 8.035, 19.932], [0.95, 6.044, 19.952], [-5.04, 4.018, 19.934], [-0.954, 1.994, 19.951], [-2.009, 10.045, 22.243], [2.003, 8.041, 22.265], [-4.018, 6.034, 22.263], [-0.002, 4.025, 22.286], [-1.017, 7.047, 22.27], [-5.029, 9.036, 22.273], [-3.003, 3.036, 22.275], [-7.016, 5.021, 22.272], [0.014, 9.093, 24.585], [-4.035, 10.994, 24.584], [-2.01, 5.004, 24.601], [-6.026, 7.057, 24.601], [-2.969, 8.029, 24.994], [0.943, 6.073, 25.006], [-5.064, 4.034, 24.994], [-0.949, 1.978, 25.007], [-1.013, 7.06, 27.02], [-5.067, 9.047, 26.957], [-2.976, 3.005, 26.958], [-7.031, 4.99, 27.02], [-2.015, 10.038, 27.481], [2.002, 8.031, 27.48], [-4.024, 6.026, 27.362], [-0.012, 4.02, 27.531]]}, "structure_relaxed_in_r2scan": {"lattice_angstrom": [[4.014, 8.028, 0.0], [-8.028, 4.014, 0.0], [-0.01, -4.015, 44.523]], "species": ["Sn", "Sn", "Sn", "Sn", "Sn", "Sn", "Sn", "Sn", "Sc", "Sc", "Sc", "Sc", "Sc", "As", "As", "As", "As", "As", "Al", "Al", "Al", "Al", "Al", "As", "As", "As", "As", "As", "Al", "Al", "Al", "Al", "Al", "As", "As", "As", "As", "As", "Al", "Al", "Al", "Al", "Al", "As", "As", "As", "As", "As", "Al", "Al", "Al", "Al", "Al", "As", "As", "As", "As", "As", "Al", "Al", "Al", "Al", "Al", "As", "As", "As", "As", "As", "Al", "Al", "Al", "Al", "Al", "As", "As", "As", "As", "As", "Al", "Al", "Al", "Al", "Al", "As", "As", "As", "As", "As", "Al", "Al", "Al", "Al", "Al", "As", "As", "As", "As", "As", "Sc", "Sc", "Sc", "Sc", "Sc", "Sn", "Sn", "Sn", "Sn", "Sn", "Sn", "Sn", "Sn", "Sc", "Sc", "Sc", "Sc", "Sn", "Sn", "Sn", "Sn", "Sn", "Sn", "Sn", "Sn", "Sc", "Sc", "Sc", "Sc", "Sn", "Sn", "Sn", "Sn", "Sn", "Sn", "Sn", "Sn", "Sc", "Sc", "Sc", "Sc", "Sn", "Sn", "Sn", "Sn", "Sn", "Sn", "Sn", "Sn", "Sc", "Sc", "Sc", "Sc"], "cartesian_positions_angstrom": [[0.176, 3.409, -14.879], [-4.18, 4.634, -14.877], [-7.554, 4.138, -14.875], [-4.478, 7.919, -14.876], [-1.394, 6.216, -14.861], [-2.609, 1.828, -14.862], [1.893, 6.475, -14.822], [-1.884, 9.595, -14.821], [-1.999, 4.02, -12.812], [-5.798, 3.805, -12.488], [1.793, 4.235, -12.489], [-2.28, 7.913, -12.456], [2.283, 8.155, -12.457], [-0.056, 6.07, -11.516], [0.056, 9.99, -11.517], [0.018, 2.073, -11.476], [-4.032, 5.964, -11.476], [-4.013, 10.039, -11.495], [-2.019, 5.954, -9.938], [-6.021, 6.024, -9.954], [-1.996, 2.078, -9.938], [1.989, 6.044, -9.922], [-1.988, 10.014, -9.922], [2.008, 8.064, -8.536], [-2.008, 7.994, -8.535], [-6.023, 4.013, -8.523], [-6.018, 8.032, -8.521], [-2.007, 4.015, -8.46], [-0.0, 8.028, -7.116], [4.011, 8.027, -7.11], [-4.011, 8.03, -7.108], [-4.03, 4.014, -7.086], [0.016, 4.014, -7.086], [-0.004, 10.027, -5.676], [-4.016, 6.026, -5.674], [-4.014, 10.035, -5.681], [0.002, 2.002, -5.675], [0.004, 6.029, -5.676], [2.007, 6.021, -4.257], [-2.007, 2.007, -4.257], [-2.007, 6.021, -4.257], [-2.007, 10.034, -4.257], [-6.021, 6.021, -4.257], [2.007, 8.028, -2.838], [-2.007, 4.014, -2.838], [-2.007, 8.028, -2.838], [-6.021, 4.014, -2.838], [2.007, 4.014, -2.838], [-4.014, 8.028, -1.419], [4.014, 8.028, -1.419], [0.0, 4.014, -1.419], [0.0, 8.028, -1.419], [-4.014, 4.014, -1.419], [-4.014, 10.034, 0.0], [0.0, 2.007, 0.0], [0.0, 6.021, 0.0], [-4.014, 2.007, 0.0], [-4.014, 6.021, 0.0], [-2.007, 6.021, 1.419], [-2.007, 10.034, 1.419], [-6.021, 6.021, 1.419], [2.007, 6.021, 1.419], [-2.007, 2.007, 1.419], [-2.007, 8.028, 2.838], [-6.021, 4.014, 2.838], [2.007, 4.014, 2.838], [2.007, 8.028, 2.838], [-2.007, 4.014, 2.838], [0.0, 4.014, 4.257], [0.0, 8.028, 4.257], [-4.014, 4.014, 4.257], [-4.014, 8.028, 4.257], [0.0, 0.0, 4.257], [-0.005, 6.019, 5.675], [-4.021, 2.011, 5.677], [-4.013, 6.021, 5.682], [-4.006, 10.031, 5.677], [0.006, 2.009, 5.675], [2.007, 6.005, 7.087], [-2.006, 2.023, 7.087], [-2.008, 6.024, 7.11], [-6.019, 6.018, 7.11], [-2.006, 10.035, 7.118], [2.008, 8.028, 8.461], [-2.009, 4.017, 8.524], [-6.018, 8.025, 8.524], [-6.054, 4.016, 8.536], [-1.971, 8.027, 8.537], [-3.992, 8.048, 9.924], [-4.035, 3.998, 9.925], [0.0, 4.017, 9.956], [0.07, 8.018, 9.94], [3.946, 8.041, 9.939], [-4.013, 6.024, 11.498], [-0.063, 2.026, 11.478], [0.062, 6.005, 11.479], [-0.047, 9.982, 11.52], [-3.963, 10.092, 11.518], [-1.884, 7.762, 12.458], [-6.142, 4.295, 12.461], [-2.221, 3.802, 12.491], [-5.802, 8.255, 12.494], [2.009, 8.038, 12.817], [-3.564, 8.151, 14.827], [-4.461, 3.906, 14.827], [-3.826, 11.438, 14.867], [-0.188, 8.643, 14.866], [-6.14, 6.497, 14.88], [-1.887, 5.555, 14.881], [1.396, 5.858, 14.884], [-1.392, 2.187, 14.884], [-2.006, 10.041, 16.932], [2.007, 8.034, 17.07], [-4.013, 6.027, 17.137], [0.001, 4.02, 16.984], [-1.0, 7.043, 17.549], [-5.04, 9.04, 17.523], [-2.989, 3.014, 17.522], [-7.027, 5.01, 17.549], [0.025, 9.091, 19.528], [-4.041, 10.991, 19.527], [-2.019, 4.987, 19.528], [-6.01, 7.068, 19.53], [-2.974, 8.025, 19.951], [0.955, 6.026, 19.957], [-5.056, 4.028, 19.951], [-0.958, 2.014, 19.956], [-2.009, 10.041, 22.253], [2.005, 8.034, 22.265], [-4.016, 6.027, 22.266], [-0.002, 4.02, 22.277], [-1.001, 7.034, 22.251], [-5.022, 9.042, 22.28], [-3.01, 3.014, 22.28], [-7.029, 5.022, 22.25], [-0.005, 9.088, 24.574], [-4.016, 10.999, 24.574], [-2.018, 4.988, 24.58], [-6.016, 7.071, 24.579], [-2.977, 8.025, 25.002], [0.946, 6.057, 25.003], [-5.058, 4.035, 25.001], [-0.953, 1.99, 25.003], [-1.006, 7.052, 27.008], [-5.034, 9.042, 26.98], [-3.002, 3.014, 26.98], [-7.031, 5.002, 27.007], [-2.012, 10.042, 27.548], [2.002, 8.035, 27.459], [-4.018, 6.028, 27.391], [-0.004, 4.02, 27.598]]}}, {"contact_face": "(001)", "contact_strains_percent": [-5.3, -5.3], "area_angstrom2": 80.6, "formula": "Al40As45Sc26Sn39", "electron_barrier_eV": 0.45, "hole_barrier_eV": 1.54, "interface_energy_J_per_m2": 0.26, "rough_electron_barriers_at_the_semiconductors_upper_and_lower_faces_from_the_field_in_its_middle_eV": [0.61, 0.29], "k_mesh": [4, 4, 1], "largest_force_eV_per_angstrom": 0.066, "relaxation_settled": true, "thickest_mixed_layer_angstrom": 0.0, "contact_atoms": 65, "contact_atoms_over_3.6_angstrom_from_the_semiconductors": 50, "structure_from_the_learned_potential": {"lattice_angstrom": [[4.014, 8.028, 0.0], [-8.028, 4.014, 0.0], [-3.714, 2.489, 42.935]], "species": ["Sn", "Sn", "Sn", "Sn", "Sn", "Sn", "Sn", "Sn", "Sn", "Sc", "Sc", "Sc", "Sc", "Sc", "As", "As", "As", "As", "As", "Al", "Al", "Al", "Al", "Al", "As", "As", "As", "As", "As", "Al", "Al", "Al", "Al", "Al", "As", "As", "As", "As", "As", "Al", "Al", "Al", "Al", "Al", "As", "As", "As", "As", "As", "Al", "Al", "Al", "Al", "Al", "As", "As", "As", "As", "As", "Al", "Al", "Al", "Al", "Al", "As", "As", "As", "As", "As", "Al", "Al", "Al", "Al", "Al", "As", "As", "As", "As", "As", "Al", "Al", "Al", "Al", "Al", "As", "As", "As", "As", "As", "Al", "Al", "Al", "Al", "Al", "As", "As", "As", "As", "As", "Sc", "Sc", "Sc", "Sc", "Sc", "Sc", "Sn", "Sn", "Sn", "Sn", "Sn", "Sn", "Sn", "Sn", "Sn", "Sn", "Sc", "Sc", "Sc", "Sc", "Sc", "Sn", "Sn", "Sn", "Sn", "Sn", "Sn", "Sn", "Sn", "Sn", "Sn", "Sc", "Sc", "Sc", "Sc", "Sc", "Sn", "Sn", "Sn", "Sn", "Sn", "Sn", "Sn", "Sn", "Sn", "Sn", "Sc", "Sc", "Sc", "Sc", "Sc"], "cartesian_positions_angstrom": [[-6.024, 4.038, -15.194], [0.145, 8.289, -15.022], [-0.153, 3.799, -15.02], [-3.208, 3.297, -14.977], [-0.813, 0.759, -14.975], [-5.302, 6.82, -14.906], [-2.735, 9.282, -14.892], [-2.265, 6.201, -14.945], [2.252, 5.887, -14.947], [1.797, 4.131, -12.471], [-1.801, 7.937, -12.468], [1.945, 7.937, -12.459], [-1.957, 4.132, -12.459], [-6.032, 4.019, -12.339], [-4.025, 6.026, -11.568], [-4.008, 10.043, -11.569], [0.025, 2.01, -11.559], [-0.025, 10.047, -11.558], [-0.006, 6.03, -11.486], [-2.003, 2.006, -9.989], [-5.992, 6.033, -9.943], [-2.03, 10.022, -9.944], [-2.078, 6.006, -9.924], [2.076, 6.035, -9.925], [-2.002, 3.992, -8.542], [2.002, 8.048, -8.542], [-2.013, 8.02, -8.532], [2.012, 4.021, -8.532], [-6.02, 4.013, -8.538], [-0.001, 8.027, -7.098], [0.002, 4.014, -7.098], [-4.014, 4.005, -7.1], [0.002, 0.008, -7.1], [-4.014, 8.029, -7.086], [-0.001, 10.031, -5.694], [-4.013, 6.014, -5.696], [-4.015, 10.041, -5.696], [0.001, 2.01, -5.694], [-0.0, 6.02, -5.699], [2.007, 6.021, -4.257], [-2.007, 2.007, -4.257], [-2.007, 6.021, -4.257], [-2.007, 10.034, -4.257], [-6.021, 6.021, -4.257], [2.007, 8.028, -2.838], [-2.007, 4.014, -2.838], [-2.007, 8.028, -2.838], [-6.021, 4.014, -2.838], [2.007, 4.014, -2.838], [-4.014, 8.028, -1.419], [4.014, 8.028, -1.419], [0.0, 4.014, -1.419], [0.0, 8.028, -1.419], [-4.014, 4.014, -1.419], [-4.014, 10.034, 0.0], [0.0, 2.007, 0.0], [0.0, 6.021, 0.0], [-4.014, 2.007, 0.0], [-4.014, 6.021, 0.0], [-2.007, 6.021, 1.419], [-2.007, 10.034, 1.419], [-6.021, 6.021, 1.419], [2.007, 6.021, 1.419], [-2.007, 2.007, 1.419], [-2.007, 8.028, 2.838], [-6.021, 4.014, 2.838], [2.007, 4.014, 2.838], [2.007, 8.028, 2.838], [-2.007, 4.014, 2.838], [0.0, 4.014, 4.257], [0.0, 8.028, 4.257], [-4.014, 4.014, 4.257], [-4.014, 8.028, 4.257], [0.0, 0.0, 4.257], [0.028, 6.016, 5.671], [-4.036, 2.014, 5.686], [-4.017, 6.022, 5.705], [-4.021, 10.033, 5.715], [0.008, 2.002, 5.689], [-2.018, 1.967, 7.056], [-1.971, 6.058, 7.056], [-6.026, 6.039, 7.121], [-2.013, 10.036, 7.126], [1.996, 6.001, 7.13], [-1.934, 4.007, 8.422], [-1.883, 8.026, 8.54], [1.85, 8.021, 8.546], [-6.13, 4.035, 8.563], [-5.947, 8.02, 8.597], [-3.949, 4.063, 9.74], [0.008, 3.98, 9.922], [3.775, 7.979, 9.952], [-3.831, 8.036, 9.938], [-0.026, 8.069, 10.178], [-3.97, 5.993, 11.388], [-3.907, 10.002, 11.484], [-4.062, 2.247, 11.482], [-0.061, 2.032, 11.495], [-0.004, 5.862, 11.485], [-6.006, 4.218, 11.625], [-5.884, 8.119, 12.292], [-2.142, 4.041, 12.55], [-2.094, 9.781, 13.773], [0.16, 6.611, 14.043], [-0.345, 0.989, 14.068], [-2.822, 6.796, 14.302], [0.807, 9.487, 14.365], [-4.968, 10.116, 14.47], [-5.353, 4.784, 14.472], [0.088, 3.784, 14.626], [-1.358, 5.381, 16.493], [-4.514, 2.923, 16.493], [1.877, 7.765, 16.527], [-3.748, 8.468, 16.516], [-6.878, 6.09, 16.645], [-3.33, 11.284, 17.186], [-1.705, 2.558, 17.226], [-4.105, 5.699, 17.302], [1.486, 4.936, 17.281], [-0.928, 8.173, 17.219], [-2.913, 4.112, 19.704], [-5.316, 7.332, 19.738], [0.293, 6.533, 19.646], [-2.114, 9.734, 19.65], [-0.508, 0.909, 19.647], [-5.728, 4.51, 19.649], [-0.103, 3.719, 19.634], [-2.511, 6.925, 19.643], [-4.92, 10.142, 19.63], [0.696, 9.336, 19.625], [-4.523, 2.908, 22.082], [-6.936, 6.112, 22.078], [-1.299, 5.317, 22.076], [-3.707, 8.533, 22.095], [1.899, 7.731, 22.057], [-4.108, 5.72, 22.782], [1.507, 4.924, 22.754], [-0.905, 8.118, 22.758], [-3.332, 11.336, 22.783], [-1.714, 2.507, 22.767], [-5.728, 4.517, 24.864], [-0.121, 3.714, 24.835], [-2.514, 6.951, 24.919], [-4.924, 10.112, 24.919], [0.71, 9.336, 24.841], [-2.927, 4.151, 25.525], [-5.358, 7.306, 25.38], [0.296, 6.526, 25.529], [-2.08, 9.757, 25.377], [-0.498, 0.871, 25.527]]}, "structure_relaxed_in_r2scan": {"lattice_angstrom": [[4.014, 8.028, 0.0], [-8.028, 4.014, 0.0], [-3.707, 2.515, 42.948]], "species": ["Sn", "Sn", "Sn", "Sn", "Sn", "Sn", "Sn", "Sn", "Sn", "Sc", "Sc", "Sc", "Sc", "Sc", "As", "As", "As", "As", "As", "Al", "Al", "Al", "Al", "Al", "As", "As", "As", "As", "As", "Al", "Al", "Al", "Al", "Al", "As", "As", "As", "As", "As", "Al", "Al", "Al", "Al", "Al", "As", "As", "As", "As", "As", "Al", "Al", "Al", "Al", "Al", "As", "As", "As", "As", "As", "Al", "Al", "Al", "Al", "Al", "As", "As", "As", "As", "As", "Al", "Al", "Al", "Al", "Al", "As", "As", "As", "As", "As", "Al", "Al", "Al", "Al", "Al", "As", "As", "As", "As", "As", "Al", "Al", "Al", "Al", "Al", "As", "As", "As", "As", "As", "Sc", "Sc", "Sc", "Sc", "Sc", "Sc", "Sn", "Sn", "Sn", "Sn", "Sn", "Sn", "Sn", "Sn", "Sn", "Sn", "Sc", "Sc", "Sc", "Sc", "Sc", "Sn", "Sn", "Sn", "Sn", "Sn", "Sn", "Sn", "Sn", "Sn", "Sn", "Sc", "Sc", "Sc", "Sc", "Sc", "Sn", "Sn", "Sn", "Sn", "Sn", "Sn", "Sn", "Sn", "Sn", "Sn", "Sc", "Sc", "Sc", "Sc", "Sc"], "cartesian_positions_angstrom": [[-6.03, 4.011, -15.218], [0.178, 8.27, -15.006], [-0.196, 3.785, -15.007], [-3.2, 3.311, -15.08], [-0.828, 0.711, -15.078], [-5.335, 6.81, -14.953], [-2.72, 9.243, -14.962], [-2.234, 6.186, -14.966], [2.22, 5.865, -14.966], [1.788, 4.098, -12.508], [-1.8, 7.963, -12.508], [1.992, 7.887, -12.509], [-2.001, 4.172, -12.509], [-6.019, 4.039, -12.382], [-4.01, 6.035, -11.511], [-4.017, 10.042, -11.512], [0.018, 2.011, -11.512], [-0.023, 10.049, -11.514], [-0.002, 6.029, -11.456], [-2.009, 2.014, -9.974], [-6.002, 6.022, -9.928], [-2.029, 10.047, -9.93], [-2.056, 6.012, -9.898], [2.056, 6.042, -9.9], [-2.002, 3.995, -8.516], [2.001, 8.057, -8.517], [-2.013, 8.036, -8.517], [2.012, 4.019, -8.517], [-6.021, 4.02, -8.504], [-0.005, 8.034, -7.099], [0.004, 4.014, -7.098], [-4.014, 4.009, -7.094], [-0.001, 0.011, -7.096], [-4.014, 8.031, -7.092], [-0.001, 10.034, -5.676], [-4.012, 6.02, -5.68], [-4.016, 10.041, -5.68], [0.001, 2.013, -5.676], [-0.0, 6.024, -5.684], [2.007, 6.021, -4.257], [-2.007, 2.007, -4.257], [-2.007, 6.021, -4.257], [-2.007, 10.034, -4.257], [-6.021, 6.021, -4.257], [2.007, 8.028, -2.838], [-2.007, 4.014, -2.838], [-2.007, 8.028, -2.838], [-6.021, 4.014, -2.838], [2.007, 4.014, -2.838], [-4.014, 8.028, -1.419], [4.014, 8.028, -1.419], [0.0, 4.014, -1.419], [0.0, 8.028, -1.419], [-4.014, 4.014, -1.419], [-4.014, 10.034, 0.0], [0.0, 2.007, 0.0], [0.0, 6.021, 0.0], [-4.014, 2.007, 0.0], [-4.014, 6.021, 0.0], [-2.007, 6.021, 1.419], [-2.007, 10.034, 1.419], [-6.021, 6.021, 1.419], [2.007, 6.021, 1.419], [-2.007, 2.007, 1.419], [-2.007, 8.028, 2.838], [-6.021, 4.014, 2.838], [2.007, 4.014, 2.838], [2.007, 8.028, 2.838], [-2.007, 4.014, 2.838], [0.0, 4.014, 4.257], [0.0, 8.028, 4.257], [-4.014, 4.014, 4.257], [-4.014, 8.028, 4.257], [0.0, 0.0, 4.257], [0.037, 6.015, 5.658], [-4.02, 2.013, 5.668], [-3.999, 6.027, 5.694], [-4.015, 10.03, 5.702], [0.02, 2.008, 5.67], [-2.0, 1.989, 7.063], [-1.95, 6.048, 7.077], [-6.015, 6.051, 7.126], [-1.995, 10.03, 7.122], [2.002, 5.991, 7.144], [-1.903, 4.01, 8.437], [-1.847, 8.024, 8.531], [1.879, 8.038, 8.515], [-6.071, 4.031, 8.507], [-5.972, 8.02, 8.61], [-3.904, 4.093, 9.764], [-0.015, 3.97, 10.01], [3.841, 7.993, 9.874], [-3.817, 8.015, 9.909], [0.034, 8.08, 10.188], [-3.992, 6.014, 11.372], [-3.87, 10.021, 11.391], [-4.07, 2.274, 11.475], [-0.037, 1.946, 11.436], [0.074, 5.918, 11.494], [-5.973, 4.229, 11.601], [-5.796, 8.279, 12.345], [-2.807, 4.139, 13.32], [-2.123, 9.758, 13.671], [0.211, 6.559, 14.047], [-0.434, 0.922, 13.944], [-2.765, 6.948, 14.349], [0.755, 9.379, 14.385], [-4.951, 10.085, 14.569], [-5.567, 4.693, 14.468], [0.017, 3.72, 14.46], [-1.354, 5.345, 16.408], [-4.53, 2.889, 16.427], [1.886, 7.772, 16.579], [-3.756, 8.479, 16.628], [-6.918, 6.132, 16.606], [-3.318, 11.308, 17.13], [-1.736, 2.562, 17.186], [-4.105, 5.679, 17.199], [1.461, 4.948, 17.224], [-0.924, 8.133, 17.181], [-2.926, 4.114, 19.696], [-5.329, 7.34, 19.787], [0.287, 6.529, 19.711], [-2.108, 9.743, 19.713], [-0.5, 0.913, 19.738], [-5.735, 4.522, 19.477], [-0.112, 3.719, 19.49], [-2.521, 6.923, 19.48], [-4.917, 10.153, 19.496], [0.698, 9.338, 19.509], [-4.525, 2.919, 22.033], [-6.929, 6.12, 22.056], [-1.284, 5.324, 22.022], [-3.712, 8.537, 22.034], [1.864, 7.733, 22.006], [-4.083, 5.735, 22.744], [1.518, 4.931, 22.761], [-0.926, 8.127, 22.754], [-3.362, 11.334, 22.75], [-1.713, 2.513, 22.712], [-5.725, 4.518, 24.755], [-0.12, 3.706, 24.776], [-2.514, 6.96, 24.9], [-4.925, 10.11, 24.913], [0.709, 9.35, 24.768], [-2.921, 4.156, 25.491], [-5.368, 7.289, 25.338], [0.292, 6.527, 25.508], [-2.07, 9.778, 25.343], [-0.501, 0.875, 25.489]]}}], "notes_on_the_results": {"notes": ["in cells 1, 2 and 3 the two interfaces together are rich in the semiconductor's anions, as the search could choose among a face's endings and add atoms; a real contact with fewer to draw on could have another barrier", "the chemical potentials given are in the middle of the range that the two crystals allow; the search could add or remove atoms at those, as if from a reservoir, and the interface energy includes what that gained; had the two crystals been their only source, with pure elements left over, the same cells would give about 1.0 J/m², or less if those elements reacted in turn"]}, "run_times": ["structure search with the learned potential PET-MAD, 3 runs (132 to 151 atoms): 578 to 794 s each on 16 vCPUs (AMD EPYC).", "r²SCAN relaxation in our DFT code, 3 runs (132 to 151 atoms): 150 to 503 s each on 16 vCPUs (AMD EPYC, Intel Xeon).", "r²SCAN single point in our DFT code (132 atoms): 577 s on 16 vCPUs (AMD EPYC).", "r²SCAN single point in our DFT code, 2 runs (150 to 151 atoms): 114 to 183 s each on 60 vCPUs (AMD EPYC)."]}